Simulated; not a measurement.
{"formula": "HfZr5Si4", "space_group": "P4/m", "property": "orbital make-up of the electronic states", "method": {"name": "r²SCAN, with Löwdin's projections of the states", "program": "our DFT code", "known_error": "In our tests on 61 crystals, our DFT code and VASP agreed within 0.05 eV on a centre and 1 point on a share nine times in ten, but another choice of orbitals often changes a share by 10 to 60% of itself, and typically moves a centre by 0.1 eV, or by 0.3 for an early metal's d and 0.7 for a metal's p."}, "notes": ["Our DFT code projects the states on free atoms' orbitals, made orthogonal by Löwdin's method, and our own script averages over energy, so counts and shares are approximate.", "A shell's centre is the mean energy of the middle 80% of its filled states, over all its element's atoms, and its marks are the means around their 10% and 90% points. Its count includes its share of the bonds, so a formally empty shell has one too.", "Energies are from the Fermi level, and states are counted down to −17 eV. A shell may have gaps between its marks, so its centre is a mean and needn't be a level. Weight in a distant band can pull a mark far out, and the centre too.", "Densities of states are of both spins, and are converged to about 5%, except beside narrow peaks and in dips. Those at the Fermi level are averaged over about 0.1 eV, so beside a steep edge they take in its tail.", "The rest of the states lies in shells that aren't named, such as most elements' outer s, or in no orbital, as between the atoms. Most metals' empty p shells aren't projected on, so their neighbours' counts and shares take in part of that weight.", "These states are calculated without spin–orbit coupling, which would split Hf 5d."], "values": {"filled_shells": {"Hf 5d": {"electrons_per_atom": 3.0, "centre_eV": -1.57, "lower_mark_eV": -5.1, "upper_mark_eV": -0.2}, "Zr 4d": {"electrons_per_atom": 3.2, "centre_eV": -1.81, "lower_mark_eV": -5.4, "upper_mark_eV": -0.3}, "Si 3p": {"electrons_per_atom": 3.0, "centre_eV": -2.98, "lower_mark_eV": -5.6, "upper_mark_eV": -1.3}}, "states_at_the_fermi_level_per_eV_per_atom": 0.72, "mean_states_per_eV_per_atom_in_ranges_from_the_fermi_level": {"−1.5 to 0 eV": 0.8, "−0.3 to 0 eV": 0.89, "0 to 0.3 eV": 0.6, "0 to 1.5 eV": 0.39}, "shares_at_the_fermi_level_percent": {"Zr 4d": 66, "Hf 5d": 17, "Si 3p": 7, "the rest": 10}, "states_at_the_fermi_level_per_eV_per_atom_of_its_element": {"Hf 5d": 1.23, "Zr 4d": 0.95, "Si 3p": 0.13}}, "structure": {"cell": {"a": 7.08, "c": 3.709}, "sites": [["Hf", "1a", 0, 0, 0], ["Zr", "1c", 0.5, 0.5, 0], ["Zr", "4k", 0.1732, 0.3261, 0.5], ["Si", "4j", 0.1218, 0.6235, 0]], "relaxed_in": "r²SCAN", "starting_structure": "a calculated one, made by putting other elements into a structure from the Materials Project or the Crystallography Open Database and relaxing it with the learned potential PET-OMat"}, "ground_state": {"method": "r²SCAN", "program": "our DFT code", "energy_above_hull_meV_per_atom": 0, "magnetic_order": "none"}, "notes_on_the_results": {"notes": ["Within 1.5 eV of the Fermi level the density of states, per eV and atom and averaged over about 0.1 eV, is highest (1.17) at −1.00 eV. It stays above half of that from −1.38 to +0.18 eV. Within 1.5 eV of the Fermi level it is lowest (0.19) at +0.95 eV."]}, "run_times": {"this_property": ["Our DFT code, r²SCAN single point with density of states (10 atoms, 250 k-points, 1,800-point k-mesh for the density of states): 16 s on 16 vCPUs (AMD EPYC)."]}}